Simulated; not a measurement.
{"formula": "TiCoGa2", "space_group": "Cmcm", "property": "plasma frequency and Fermi velocity", "method": {"name": "r²SCAN", "program": "The DFT code and BoltzTraP2 26.3.1", "known_error": "In our tests on 28 metals, its plasma frequencies missed the measured ones by 13% in the median and were mostly too high, most of all in the magnets Fe and FeSn, at 1.7 and 2.6 times the measured."}, "notes": ["BoltzTraP2 interpolated the bands from 2728 irreducible k-points. The sums over the Fermi surface are at 300 K, without spin–orbit coupling. The plasma frequency is Drude's, unscreened. All electrons are taken to have one mean free path λ, which isn't calculated. Correlations that make electrons heavier are left out.", "These are the figures of the magnetic order that is given, and can change much with that order.", "The remaining notes are on the crystal's structure and ground state.", "r²SCAN puts the magnetic metals Cr, Fe and Co too low in energy beside many of their compounds, so one that has been made can seem unstable, most of all where that element is among its competing phases."], "caution": "The crystal's structure or ground state is in some doubt; see the notes after the results.", "values": {"plasma_frequency_eV": 3.32, "rms_fermi_velocity_1e5_m_per_s": 3.48, "resistivity_times_mean_free_path_1e-16_ohm_m2": 17.2, "lowest_plasma_frequency_eV": 2.85, "highest_plasma_frequency_eV": 3.92, "resistivity_times_mean_free_path_along_best_axis_1e-16_ohm_m2": 12.4, "resistivity_times_mean_free_path_along_worst_axis_1e-16_ohm_m2": 22.3}, "structure": {"cell": {"a": 3.973, "b": 9.11, "c": 6.168}, "sites": [["Ti", "4c", 0, 0.0726, 0.25], ["Co", "4c", 0, 0.8058, 0.25], ["Ga", "8f", 0, 0.3625, 0.0441]], "relaxed_in": "r²SCAN", "starting_structure": "a calculated one from the Alexandria database"}, "ground_state": {"method": "r²SCAN", "program": "dft", "energy_above_hull_meV_per_atom": 80, "magnetic_order": "antiferromagnetic", "kind_of_order_is_decided_in_this_method": false}, "notes_on_the_results": {"notes": ["The plasma frequency is 3.92 eV along a, 3.11 along b and 2.85 along c, with a root mean square of 3.32. On their own k-mesh, these sums have 0.49 states per eV and atom at the Fermi level.", "The resistivity times λ is 12.4 × 10⁻¹⁶ Ω m² along a, 20.5 along c and 22.3 along b, with a harmonic mean of 17.2.", "The remaining notes are on the crystal's structure and ground state.", "The magnetic order is undecided, since the lowest states are too close to rank with confidence. Only some starts reach its moments, and DFT often gives such a metal moments that the real one lacks, so this one's may not be real."]}, "run_times": {"this_property": ["r²SCAN single point with band energies, 14 runs (16 atoms, 432 k-points, spin-polarised): from 47 s (bands at 70 k-points) to 2.0 min (bands at 408 k-points) on 16 vCPUs, summing to 20 min.", "BoltzTraP2, band interpolation and Boltzmann transport, 5 runs (16 atoms, 20 bands): from 4 s (70 irreducible k-points) to 50 s (2,728 irreducible k-points) on 4 vCPUs (AMD EPYC), summing to 76 s.", "Together these used 5.4 vCPU-hours."]}}